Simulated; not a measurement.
{"formula": "Sc2NbCo2", "space_group": "Immm", "property": "relaxed structure and formation energy", "method": {"name": "r²SCAN", "program": "dft", "known_error": "On magnetic metals in our tests, it missed measured formation enthalpies by 0.08 eV per atom and volumes by 2% on average. Its competing phases and elements may have used any of our builds. Put on one zero, their energies agreed within 0.13 meV per atom in nine of ten, but about one magnetic run in fifty ended in another state."}, "notes": ["A learned potential took the relaxation's first steps, and DFT finished it. No distortion of lower symmetry was looked for, except any that an order of spins or orbitals brings, so the crystal may be unstable against one.", "The hull is built from a list of measured and predicted phases of these elements, in the same method. Most of those were relaxed by a learned potential and then loosely by DFT, which in a few left the potential's cell as it was.", "In our tests the cohesive energies of 22 transition metals missed by 0.4 eV per atom on average, and a compound carries its elements' errors in proportion.", "The states at the Fermi level are averaged over about 0.1 eV.", "The formation energy is relative to hcp Sc (ferromagnetic in r²SCAN, unlike the real metal; the moments lower that metal by about 40 meV per Sc atom), bcc Nb and ferromagnetic fcc Co (lower in r²SCAN than its usual form).", "Our list of phases has no other structure of this formula, so none was compared.", "r²SCAN puts the magnetic metals Cr, Fe and Co too low in energy beside many of their compounds, so one that has been made can seem unstable, most of all where that element is among its competing phases. In our tests, the formation energies of CoSb, Co₂P, Zr₂Co, HfCo₂, FeGe, FeSi and Cr₃Si lay about 0.1 to 0.2 eV per atom above measured ones, but those of Pt's alloys with Cr or Fe (CrPt₃, FePt, FePt₃ and Fe₃Pt) lay about as far below."], "caution": "Some of these results are doubtful; see the notes after them.", "values": {"formation_energy_eV_per_atom": -0.111, "energy_above_hull_meV_per_atom": 125, "cohesive_energy_eV_per_atom": 4.9, "band_gap_eV": 0.0, "states_at_fermi_level_per_eV_per_atom": 0.69, "unenhanced_sommerfeld_coefficient_mJ_per_K2_per_mol_of_atoms": 1.63, "density_g_per_cm3": 5.92, "volume_Å3_per_atom": 16.87, "magnetic_order": "antiferromagnetic", "kind_of_order_is_decided_in_this_method": false, "net_moment_μB_per_formula_unit": 0.0, "dimensions_of_bonding": 3, "is_polar": false, "nearest_neighbours_Å": {"Co–Co": 2.24, "Nb–Co": 2.42, "Sc–Co": 2.82}, "neighbours": {"Sc": "6 Co (4 at 2.82 and 2 at 2.89 Å), 4 Nb (2 at 3.13 and 2 at 3.14 Å) and 5 Sc (4 at 3.32 and 1 at 3.48 Å)", "Nb": "4 Co at 2.42 Å and 8 Sc (4 at 3.13 and 4 at 3.14 Å) [distorted icosahedron]", "Co": "1 Co at 2.24 Å, 2 Nb at 2.42 Å and 6 Sc (4 at 2.82 and 2 at 2.89 Å)"}, "shortest_distances_of_other_pairs_Å": {"Nb–Nb": 3.83}, "lowest_mixture_of_other_formulas": [{"formula": "ScCo", "space_group": "Pm-3m", "share_of_atoms": 0.8, "formation_energy_eV_per_atom": -0.295, "structure_is_from": "the Materials Project"}, {"formula": "Nb", "share_of_atoms": 0.2}], "energy_above_that_mixture_meV_per_atom": 125}, "structure": {"cell": {"a": 3.828, "b": 5.221, "c": 8.44}, "sites": [["Sc", "4i", 0, 0, 0.294], ["Nb", "2b", 0, 0.5, 0.5], ["Co", "4g", 0, 0.2852, 0]], "relaxed_in": "r²SCAN", "before_relaxation": {"source": "a calculated one from the Alexandria database", "space_group": "Immm", "cell": {"a": 3.872, "b": 5.269, "c": 8.341}, "sites": [["Sc", "4i", 0, 0, 0.2943], ["Nb", "2b", 0, 0.5, 0.5], ["Co", "4g", 0, 0.2832, 0]]}}, "notes_on_the_results": {"notes": ["The magnetic order is undecided, since the lowest states are too close to rank with confidence. DFT often gives a metal weak moments that the real one lacks, so this one's may not be real."]}, "run_times": {"relaxation_and_ground_state": ["The learned potential PET-OMat, first guess at the structure, which DFT may not use (5 atoms): 10 s on 4 vCPUs (AMD EPYC).", "r²SCAN single point, 10 runs: from 7 s (5 atoms, 432 k-points, light settings) to 42 s (10 atoms, 216 k-points, spin-polarised, light settings) on 4 vCPUs (AMD EPYC), summing to 3.4 min.", "r²SCAN single point, 7 runs (10 atoms, spin-polarised): from 11 s (240 k-points, light settings) to 33 s (540 k-points) on 16 vCPUs (AMD EPYC), summing to 2.6 min.", "r²SCAN relaxation, 2 runs (spin-polarised): 16 s (5 atoms, 480 k-points, 5 steps) and 53 s (10 atoms, 540 k-points, 4 steps) on 16 vCPUs (AMD EPYC).", "r²SCAN single point with band energies (10 atoms, 540 k-points, bands at 399 k-points, spin-polarised): 62 s on 16 vCPUs (AMD EPYC).", "Together these used 91 vCPU-minutes."]}}